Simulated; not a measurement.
{"formula": "ZrOS", "space_group": "P4/nmm", "property": "electric field gradients and quadrupole couplings", "method": {"name": "r²SCAN", "program": "dft", "known_error": "In our tests on 74 crystals, 83 quadrupole couplings of various elements lay typically 10% from the measured ones, and within 25% four times in five, though small ones can be far off."}, "notes": ["The gradients are for atoms at rest. Vzz is the tensor's principal value of largest size. A coupling is the size of eQVzz/h, for the isotope's tabulated quadrupole moment Q (Stone, IAEA, INDC(NDS)-0833, 2021).", "The remaining notes are on the crystal's structure and ground state.", "A real form can lie above another if it is made at high pressure or temperature. DFT can also misrank two forms, as r²SCAN puts rutile above anatase, and hcp Co above bcc.", "The gap in r²SCAN is typically 20 to 30% too narrow, by our tests."], "caution": "The crystal's structure or ground state is in some doubt; see the notes after the results.", "values": {"sites": {"Zr": {"Vzz_1e21_V_per_m2": -0.79, "asymmetry": 0.0, "isotope": "91Zr", "quadrupole_coupling_size_MHz": 3.35, "highest_NQR_line_MHz": 1.01}, "O": {"Vzz_1e21_V_per_m2": 2.02, "asymmetry": 0.0, "Vzz_axis": "along c", "isotope": "17O", "quadrupole_coupling_size_MHz": 1.25, "highest_NQR_line_MHz": 0.375}, "S": {"Vzz_1e21_V_per_m2": -0.84, "asymmetry": 0.0, "isotope": "33S", "quadrupole_coupling_size_MHz": 1.4, "highest_NQR_line_MHz": 0.702}}}, "structure": {"origin_choice": 2, "cell": {"a": 3.601, "c": 6.377}, "sites": [["Zr", "2c", 0.25, 0.25, 0.1958], ["O", "2a", 0.75, 0.25, 0], ["S", "2c", 0.25, 0.25, 0.6288]], "relaxed_in": "r²SCAN", "starting_structure": "a calculated one from the Materials Project"}, "ground_state": {"method": "r²SCAN", "program": "dft", "energy_above_hull_meV_per_atom": 29, "magnetic_order": "none"}, "notes_on_the_results": {"notes": ["By Löwdin's projections, O's p orbital along the axis of Vzz holds 1.63 electrons, and the two across it 1.67 each on average. These counts move charge from anions to cations, so they compare only between sites with like neighbours, and to about 0.03 electron. In our tests an imbalance of under 0.2 electron followed the gradient poorly.", "The remaining notes are on the crystal's structure and ground state.", "The crystal lies 29 meV per atom above another structure of this formula, a measured one (COD 9009070) in space group P2_13."]}, "run_times": {"this_property": ["r²SCAN single point with electric field gradients (6 atoms, 400 k-points): 3 s on 4 vCPUs (AMD EPYC).", "r²SCAN single point (6 atoms, 400 k-points): 3 s on 4 vCPUs (AMD EPYC).", "Together these used 24 vCPU-seconds."]}}